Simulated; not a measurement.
{"formula": "CaYAgS3", "space_group": "C2/m", "property": "refractive index and optical absorption", "method": {"name": "r²SCAN by independent particles, moved to HSE06's gap, without excitons, local fields, phonons or spin–orbit coupling", "program": "dft", "known_error": "In our tests on 54 crystals with direct gaps over 1.2 eV, it missed the refractive index measured below the gap by 3% on average, while Abbe numbers were about a quarter too high, and absorption near the edge was often only half the measured."}, "notes": ["The onsets share the error of HSE06's gap. In our tests on 80 compounds of Cu or Ag, HSE06 missed the measured gap by 0.35 eV on average, and was usually too narrow.", "Coordinates of k are in the reciprocal axes of the conventional cell.", "The remaining notes are on the crystal's structure and ground state.", "r²SCAN puts Cu's and Ag's filled d levels too high, so such a compound's gap is typically 0.6 to 1.1 eV too narrow, and can close."], "caution": "Some of these results are doubtful; see the notes after them.", "values": {"refractive_index_at_long_wavelengths": 2.46, "electronic_permittivity": 6.04, "refractive_index_at_589_nm": 2.63, "refractive_index_at_589_nm_by_polarisation": {"at 10° from a": 2.6, "along b": 2.64, "nearly perpendicular to the ab plane": 2.66}, "birefringence_at_long_wavelengths": 0.04, "birefringence_at_589_nm": 0.058, "abbe_number": null, "onset_of_direct_absorption_at_1_per_μm_eV": 2.55, "onset_above_band_gap_eV": 0.96, "onset_of_direct_absorption_at_10_per_μm_eV": 3.51, "direct_absorption_at_589_nm_per_μm": 0.05, "efficiency_of_an_ideal_solar_cell_0.5_μm_thick_by_direct_absorption_percent": 8.6}, "structure": {"cell": {"a": 17.176, "b": 3.88, "c": 8.197, "beta": 103.94}, "sites": [["Ag", "4i", 0.0249, 0, 0.7146], ["Ca", "4i", 0.369, 0, 0.9288], ["Y", "4i", 0.3348, 0, 0.4094], ["S", "2a", 0, 0, 0], ["S", "2d", 0, 0.5, 0.5], ["S", "4i", 0.1711, 0, 0.3538], ["S", "4i", 0.1826, 0, 0.8327]], "relaxed_in": "r²SCAN", "starting_structure": "a calculated one from the Open Quantum Materials Database"}, "ground_state": {"method": "r²SCAN", "program": "dft", "energy_above_hull_meV_per_atom": 45, "magnetic_order": "none"}, "notes_on_the_results": {"notes": ["Every transition is moved up by 0.60 eV, which makes the least direct gap 1.63 eV, as in HSE06. The band gap in HSE06 is 1.59 eV, and without phonons nothing is absorbed between the two.", "The transition across r²SCAN's least direct gap, at the zone-boundary point k = (1, 0, 0), is forbidden or nearly so: its Kane energy 2|p|²/m is under 0.01 eV. The first transition at that point whose mean Kane energy is 1 eV or more lies 1.38 eV higher.", "Direct absorption that is under 1 per μm, but can still matter in a thick piece, begins at the least direct gap of 1.63 eV.", "Some polarisation reaches 1 per μm at 2.32 eV, and at 3.12 eV all of them do, a spread of 0.80 eV. The first polarisation lies along b and the last at 29° from a, 90° apart.", "Up to 9 eV, the mean ε₂, smoothed, has peaks of 6.7 at 4.5 eV and 8.3 at 7.1 eV.", "Light of 589 nm lies above the direct gap, so the index there is the real part of a complex one, which we haven't tested and which can change fast with the wavelength. The mean index rises by 0.1674 from 656 to 486 nm, for an Abbe number of 9.8, which doesn't count, since the crystal absorbs at or near those wavelengths.", "Sunlight (AM1.5G) offers 25.8 mA/cm² above the band gap of 1.59 eV, of which a film 500 nm thick on a mirror, with no reflection at its front, absorbs 7.4. With only the radiative loss of a perfect absorber with that gap, a film's efficiency would be 8.6%."]}, "run_times": {"this_property": ["HSE06 single point with band energies (12 atoms, 80 k-points, bands at 1 k-point): 41 s on 16 vCPUs (AMD EPYC).", "r²SCAN single point with independent-particle optics, 2 runs (12 atoms, 135 k-points): 30 s (1 k-point for the optics, 38 empty bands) and 15 min (71 empty bands) on 4 vCPUs (AMD EPYC).", "Together these used 75 vCPU-minutes."]}}